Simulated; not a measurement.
{"formula": "CsKSnS3", "space_group": "C2/m", "property": "spin–orbit splittings at the band edges", "method": {"name": "r²SCAN with spin–orbit coupling", "program": "dft", "known_error": "In our tests on 11 semiconductors with no atom heavier than tellurium, r²SCAN's split-off energies were typically 5% under the measured ones (in Carrier and Wei, arXiv:cond-mat/0403409), while its gaps are usually too narrow, and its spin splittings have had only one test against measurement (Sakano et al., arXiv:1205.3005)."}, "notes": ["The bands, and so the gap, were made self-consistent with spin–orbit coupling, with no atom moved.", "The crystal has an inversion, which with time reversal keeps every level twofold, so no band's spins are split.", "Coordinates of k are in the reciprocal axes of the conventional cell.", "The remaining notes are on the crystal's structure and ground state.", "The gap in r²SCAN+rVV10 is typically 20 to 30% too narrow, by our tests."], "values": {"r²SCAN_gap_without_the_coupling_eV": 2.8, "r²SCAN_gap_with_the_coupling_eV": 2.8, "valence_top_at": "zone-boundary point k = (0, 0, 0.5)", "conduction_bottom_at": "zone-boundary point k = (1, 0, −0.5)", "valence_spin_splitting_meV": 0, "valence_spin_splitting_coefficient_α_eV_Å": 0, "conduction_spin_splitting_meV": 0, "conduction_spin_splitting_coefficient_α_eV_Å": 0}, "structure": {"cell": {"a": 13.974, "b": 7.023, "c": 10.032, "beta": 127.78}, "sites": [["Cs", "4i", 0.1901, 0, 0.819], ["K", "4i", 0.4194, 0, 0.6387], ["Sn", "4i", 0.1317, 0, 0.1996], ["S", "4g", 0, 0.2576, 0], ["S", "4i", 0.1297, 0, 0.4304], ["S", "4i", 0.3195, 0, 0.2526]], "relaxed_in": "r²SCAN+rVV10", "starting_structure": "a calculated one, made by putting other elements into a structure from the Materials Project or the Crystallography Open Database and relaxing it with the learned potential PET-OMat"}, "ground_state": {"method": "r²SCAN+rVV10", "program": "dft", "energy_above_hull_meV_per_atom": 0, "magnetic_order": "none"}, "notes_on_the_results": {"notes": ["Without the coupling, neither edge is a threefold level that lies clear of the other bands, so no split-off energy is given."]}, "run_times": {"this_property": ["r²SCAN single point, 2 runs (12 atoms): 12 s (30 k-points) and 21 s (108 k-points) on 4 vCPUs (Intel Xeon).", "r²SCAN single point with band energies (12 atoms, 30 k-points, bands at 61 k-points): 11 s on 16 vCPUs (AMD EPYC).", "r²SCAN single point with band energies (12 atoms, 30 k-points, bands at 21 k-points): 16 s on 4 vCPUs (Intel Xeon).", "r²SCAN+SOC single point with band energies (12 atoms, 30 k-points, with a search for the band edges over many further k-points): 19 s on 16 vCPUs (AMD EPYC).", "Together these used 11 vCPU-minutes."]}}